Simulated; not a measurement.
{"formula": "PdPt2B2", "space_group": "Cc", "property": "plasma frequency and Fermi velocity", "method": {"name": "r²SCAN", "program": "The DFT code and BoltzTraP2 26.3.1", "known_error": "In our tests on 28 metals, its plasma frequencies missed the measured ones by 13% in the median and were mostly too high, most of all in the magnets Fe and FeSn, at 1.7 and 2.6 times the measured."}, "notes": ["BoltzTraP2 interpolated the bands from 468 irreducible k-points. The sums over the Fermi surface are at 300 K, without spin–orbit coupling. The plasma frequency is Drude's, unscreened. All electrons are taken to have one mean free path λ, which isn't calculated. Correlations that make electrons heavier are left out."], "values": {"plasma_frequency_eV": 4.55, "rms_fermi_velocity_1e5_m_per_s": 8.5, "resistivity_times_mean_free_path_1e-16_ohm_m2": 20.7, "lowest_plasma_frequency_eV": 4.53, "highest_plasma_frequency_eV": 4.57, "resistivity_times_mean_free_path_along_best_axis_1e-16_ohm_m2": 19.3, "resistivity_times_mean_free_path_along_worst_axis_1e-16_ohm_m2": 21.7}, "structure": {"cell": {"a": 8.961, "b": 5.848, "c": 5.322, "beta": 118.82}, "sites": [["Pd", "4a", 0, 0.0831, 0], ["Pt", "4a", 0.1646, 0.4255, 0.8307], ["Pt", "4a", 0.323, 0.0914, 0.6425], ["B", "4a", 0.0669, 0.2596, 0.4251], ["B", "4a", 0.2598, 0.2453, 0.2254]], "relaxed_in": "r²SCAN", "starting_structure": "a calculated one from the Alexandria database"}, "ground_state": {"method": "r²SCAN", "program": "dft", "energy_above_hull_meV_per_atom": 42, "magnetic_order": "none"}, "notes_on_the_results": {"notes": ["The plasma frequency is 4.57 eV along b, 4.56 at 4° from the normal to the bc plane and 4.53 at 4° from c, with a root mean square of 4.55. On their own k-mesh, these sums have 0.13 states per eV and atom at the Fermi level.", "The resistivity times λ is 19.3 × 10⁻¹⁶ Ω m² at 12° from a, 21.1 at 12° from the normal to the ab plane and 21.7 along b, with a harmonic mean of 20.7."]}, "run_times": {"this_property": ["r²SCAN single point with band energies, 3 runs (10 atoms, 392 k-points): from 16 s (bands at 165 k-points) to 24 s (bands at 468 k-points) on 16 vCPUs (AMD EPYC), summing to 62 s.", "BoltzTraP2, band interpolation and Boltzmann transport, 2 runs (10 atoms, 4 bands): 8 s (165 irreducible k-points) and 8 s (468 irreducible k-points) on 4 vCPUs (AMD EPYC).", "Together these used 18 vCPU-minutes."]}}